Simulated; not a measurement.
{"series": "Mg in place of the oxide's cation at the interface, for amorphous Al₂O₃ between electrodes, by the electrode", "what_changes": "the electrode", "about": "These values are gathered from the members' own records, and the series may have further members that aren't given here. A pair of members is compared in the methods that have both. The methods disagree on it if two put it in opposite orders, each by more than any stated margin, and it's otherwise too close to tell if one is within that margin. Signs are counted likewise. A percentage is null where the mean size is within the margin. Agreement between methods doesn't show that they're right.", "quantities": [{"quantity": "the formation energy at the electrode's Fermi level, with atoms from their elements, in eV", "methods_and_checks": ["Plane-wave PAW DFT, with waves that fade out about a cutoff of 510 eV and end at 561, a shifted 2×2×1 k-mesh and 0.2 eV of Gaussian smearing, extrapolated to none. The meta-GGA r²SCAN relaxed all the atoms, and so did the screened hybrid HSE06 for a defect that was put over 3.5 Å into the oxide. The other values, with the meta-GGA LAK's and the GGA PBEsol's, are single points on r²SCAN's structures. Each functional's last run had a search for lower electronic states, and a free spin unless a note says otherwise. A hybrid gives the oxide the widest gap of these, and is the least suited to the metal. Against 10 measured barriers for electrons, in stacks with stoichiometric interfaces, HSE06 was 1.34 eV off on average (42% of their size), mostly too low. That failed our check, as it did no better between like cases than predicting no change. Against 8 measured barriers for electrons, in stacks with oxidised interfaces, HSE06 was 0.80 eV off on average (25% of their size), mostly too low. That failed our check, as it did no better between like cases than predicting no change. A defect's shift of the barrier had the measured sign in 9 of 9 cases in HSE06, as a median over sites, though 7 of those medians were under 0.1 eV. No formation energy or size of a shift was checked. The members also differ in their sites' own bonding. Each stack has its own density, of 6 to 11 × 10¹³ defects per cm², and no energy is corrected to a lone defect."], "members": [{"member": "Mo(110) with 6.2 more O per nm², 2.5 Å from the electrode's outer plane at interface 1, where Al113 had five O", "HSE06": 0.5, "LAK": 0.4, "r²SCAN": 0.44, "PBEsol": 0.39}, {"member": "Mo(110), 2.9 Å from the electrode's outer plane at interface 1, where Al180 had four O", "note": "In r²SCAN O126 has left its site, 3.9 Å from the electrode's outer plane at interface 1, in the amorphous Al₂O₃, for a place 1.9 Å away and 2.7 Å from the electrode's outer plane at interface 1. So the values are of the defect together with that rearrangement. In r²SCAN the bonding also changed over 5 Å from the defect (11 bonds), which is particular to this model, and the bands' shifts include that dipole. Atoms there moved by up to 1.8 Å, so in another cell the energy could differ by half an eV or more. The barrier's shift is this form's, and not the defect's in general. In r²SCAN another form, in which no atom has left its site, is 0.85 eV higher, and at this cell's density shifts it by +0.26 eV instead of −0.17. ", "HSE06": -0.03, "LAK": 0.17, "r²SCAN": -0.02, "PBEsol": 0.07}, {"member": "Ru(0001), 2.4 Å from the electrode's outer plane at interface 1, where Al153 had three O and two Ru", "note": "With a free spin HSE06 makes a false magnet of this electrode (0.30 μB on its average atom), so its values here have no spin. ", "HSE06": 0.91, "LAK": 0.62, "r²SCAN": 0.76, "PBEsol": 0.8}, {"member": "TiN(001) with 5.2 more O per nm², 2.4 Å from the electrode's outer plane at interface 1, where Al175 had five O and one N", "LAK": 0.2}]}, {"quantity": "the shift of the electron barrier at the nearer interface, scaled in proportion to 10¹⁴ defects per cm², in eV", "methods_and_checks": ["Plane-wave PAW DFT, with waves that fade out about a cutoff of 510 eV and end at 561, a shifted 2×2×1 k-mesh and 0.2 eV of Gaussian smearing, extrapolated to none. The meta-GGA r²SCAN relaxed all the atoms, and so did the screened hybrid HSE06 for a defect that was put over 3.5 Å into the oxide. The other values, with the meta-GGA LAK's and the GGA PBEsol's, are single points on r²SCAN's structures. Each functional's last run had a search for lower electronic states, and a free spin unless a note says otherwise. A hybrid gives the oxide the widest gap of these, and is the least suited to the metal. Against 10 measured barriers for electrons, in stacks with stoichiometric interfaces, HSE06 was 1.34 eV off on average (42% of their size), mostly too low. That failed our check, as it did no better between like cases than predicting no change. Against 8 measured barriers for electrons, in stacks with oxidised interfaces, HSE06 was 0.80 eV off on average (25% of their size), mostly too low. That failed our check, as it did no better between like cases than predicting no change. A defect's shift of the barrier had the measured sign in 9 of 9 cases in HSE06, as a median over sites, though 7 of those medians were under 0.1 eV. No formation energy or size of a shift was checked. The members also differ in their sites' own bonding. Each stack has its own density, of 6 to 11 × 10¹³ defects per cm², and no energy is corrected to a lone defect."], "members": [{"member": "Mo(110) with 6.2 more O per nm², 2.5 Å from the electrode's outer plane at interface 1, where Al113 had five O", "HSE06": 0.38, "LAK": 0.37, "r²SCAN": 0.37, "PBEsol": 0.34}, {"member": "Mo(110), 2.9 Å from the electrode's outer plane at interface 1, where Al180 had four O", "note": "In r²SCAN O126 has left its site, 3.9 Å from the electrode's outer plane at interface 1, in the amorphous Al₂O₃, for a place 1.9 Å away and 2.7 Å from the electrode's outer plane at interface 1. So the values are of the defect together with that rearrangement. In r²SCAN the bonding also changed over 5 Å from the defect (11 bonds), which is particular to this model, and the bands' shifts include that dipole. Atoms there moved by up to 1.8 Å, so in another cell the energy could differ by half an eV or more. The barrier's shift is this form's, and not the defect's in general. In r²SCAN another form, in which no atom has left its site, is 0.85 eV higher, and at this cell's density shifts it by +0.26 eV instead of −0.17. ", "HSE06": -0.21, "LAK": -0.22, "r²SCAN": -0.19, "PBEsol": -0.17}, {"member": "Ru(0001), 2.4 Å from the electrode's outer plane at interface 1, where Al153 had three O and two Ru", "note": "With a free spin HSE06 makes a false magnet of this electrode (0.30 μB on its average atom), so its values here have no spin. ", "HSE06": 0.28, "LAK": 0.26, "r²SCAN": 0.26, "PBEsol": 0.24}, {"member": "TiN(001) with 5.2 more O per nm², 2.4 Å from the electrode's outer plane at interface 1, where Al175 had five O and one N", "HSE06": 0.09, "LAK": 0.09, "r²SCAN": 0.09, "PBEsol": 0.08}], "agreement": {"margin": 0.02, "all methods": {"on_each_member's_sign": {"agree": 4, "disagree": 0}, "on_each_pair's_order": {"agree": 6, "disagree": 0}}, "LAK against HSE06": {"on_each_member's_sign": {"agree": 4, "disagree": 0}, "on_each_pair's_order": {"agree": 6, "disagree": 0}, "mean_difference": -0.01, "mean_absolute_difference_as_percent_of_the_mean_size": 4.2, "mean_absolute_difference_in_changes_between_members_as_percent_of_their_mean_size": 3.1}, "r²SCAN against HSE06": {"on_each_member's_sign": {"agree": 4, "disagree": 0}, "on_each_pair's_order": {"agree": 6, "disagree": 0}, "mean_difference": -0.0025, "mean_absolute_difference_as_percent_of_the_mean_size": 5.2, "mean_absolute_difference_in_changes_between_members_as_percent_of_their_mean_size": 6.6}, "PBEsol against HSE06": {"on_each_member's_sign": {"agree": 4, "disagree": 0}, "on_each_pair's_order": {"agree": 6, "disagree": 0}, "mean_difference": -0.0125, "mean_absolute_difference_as_percent_of_the_mean_size": 13.5, "mean_absolute_difference_in_changes_between_members_as_percent_of_their_mean_size": 13.8}}}]}